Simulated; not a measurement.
{"material": "amorphous Hf₅₂La₄₈ oxide", "family": "amorphous high-κ oxides", "design": {"base": "Hf", "second": "La", "second_percent": 48, "third": null, "third_percent": 0, "fourth": null, "fourth_percent": 0, "nitrogen": 0}, "nominal_atomic_percent": {"Hf": 18.84, "La": 17.39, "O": 63.77}, "method": "One cell of this glass, which learned potentials quenched from the melt and DFT then relaxed. One cell's values scatter about the glass's. Springs kept the hot anions from pairing. So fast a quench leaves more disorder than a real glass has, and the composition may really crystallise or unmix. VASP then calculated the cells in r²SCAN+rVV10 at one k-point, without spin. A cell counts as relaxed if no force is over 0.15 eV/Å. A learned potential proposes how the ions follow a strain or a field, and directions in which it slides are pinned. That can leave one cell's modulus a fifth too high. The moduli are Voigt's averages, an upper bound. Neighbours are counted within 1.32 times the cation's usual distance to its three nearest anions, and their means are over the cations. The mean bond length averages each kind of bond's median. The formation energy is from the elements' crystals and molecules, whose runs had their own cutoff and k-meshes, with no correction. The electrons' responses are plain r²SCAN's. The spectrum is of independent electrons on a finer mesh, with the empty bands raised by HSE06's shift. Tauc's line is fitted where α is 30,000 to 200,000 per cm, and no gap is given where it ends well below the cells' lowest transitions. The index is at 633 nm, from ε∞ in a finite field, with that spectrum's dispersion.", "check_against_measurements": {"summary": "Against measurements on dense films and bulk glasses of oxides and oxynitrides, this method's mean error, and its root-mean-square error in a change, were: density 1% low and 5% (45 cases); Young's modulus 18% low and 21% (29 cases); index 1% high and 3% (34 cases); dielectric constant κ 3% low and 37% (76 cases); Tauc gap 13% low and 23% (31 cases, and 1 with no value). Over amorphous materials of all sorts, they were 1% high and 2% for 50 bond lengths, and 1% high and 13% for 53 coordination numbers. No formation energy or thermal conductivity was compared.", "properties": {"density": {"bar": "met", "least_change_taken_as_resolved": "12%"}, "Young's modulus": {"bar": "missed, with an error in a change of 21% (23% among films), against a bar of 11% and 64% for predicting no change", "least_change_taken_as_resolved": "26%"}, "refractive index": {"bar": "missed, with an error in a change of 4.1% among films, against a bar of 3.5% and 19% for predicting no change", "least_change_taken_as_resolved": "7%"}, "dielectric constant κ": {"bar": "missed, with an error in a change of 37% (45% among films), against a bar of 15% and 90% for predicting no change", "least_change_taken_as_resolved": "57%"}, "Tauc gap": {"bar": "missed, with an error in a change of 23%, against a bar of 9% and 39% for predicting no change", "least_change_taken_as_resolved": "26%"}, "mean bond length": {"bar": "missed, with an error in a change of 2.7% among films, against a bar of 2% and 22% for predicting no change", "least_change_taken_as_resolved": "4%"}, "mean coordination number": {"bar": "missed, with an error in a change of 13% (15% among films), against a bar of 10% and 69% for predicting no change", "least_change_taken_as_resolved": "17%"}}}, "known_limit": "In the comparison with measurements, five of nine films with much La or Zr had a calculated κ of 1.6 to 1.8 times the measured one, though two of LaLuO₃ had a third too little. So a rise in κ that comes from adding either may not be real.", "atoms_in_the_cell": {"Hf": 19, "La": 18, "O": 65}, "density_g_per_cm3": 7.915, "youngs_modulus_gpa": 110.273, "mean_coordination": 6.73, "mean_bond_length_angstrom": 2.31, "formation_energy_ev_per_atom": -3.78, "bulk_modulus_gpa": 107.604, "shear_modulus_gpa": 41.481, "failures": [], "structure_from_the_learned_potential": {"cubic_cell_side_angstrom": 11.414, "positions_angstrom": {"Hf": [[8.013, 8.894, 2.927], [6.772, 7.827, 8.524], [9.661, 6.069, 10.694], [6.407, 0.2, 9.062], [8.8, 10.117, 7.468], [2.797, 5.887, 2.372], [3.004, 3.292, 5.376], [2.409, 9.134, 5.323], [3.59, 9.468, 8.358], [8.26, 4.849, 1.97], [9.415, 2.4, 10.858], [4.979, 9.139, 2.402], [1.019, 6.263, 5.37], [5.802, 3.508, 3.741], [10.493, 9.7, 4.924], [6.02, 2.358, 11.374], [10.725, 7.027, 2.257], [3.372, 0.311, 11.22], [0.615, 1.038, 5.438]], "La": [[5.655, 6.303, 0.331], [3.744, 0.768, 3.056], [11.234, 3.533, 3.375], [11.064, 4.005, 8.04], [0.534, 0.003, 8.984], [8.72, 5.858, 5.479], [3.618, 2.233, 8.47], [5.974, 10.398, 5.484], [7.808, 0.917, 2.479], [1.738, 8.579, 0.015], [1.799, 3.299, 0.067], [6.92, 4.406, 8.523], [0.041, 7.791, 7.987], [8.749, 1.997, 5.872], [0.081, 0.066, 1.943], [5.056, 6.6, 5.196], [3.185, 5.827, 8.87], [9.154, 9.511, 10.97]], "O": [[1.968, 3.948, 9.207], [0.996, 10.605, 4.452], [8.731, 3.996, 7.052], [10.254, 5.224, 1.236], [7.592, 0.362, 7.252], [3.789, 9.981, 4.084], [5.996, 2.197, 8.929], [3.943, 4.629, 3.904], [0.118, 10.346, 11.301], [0.518, 8.296, 5.448], [10.533, 7.706, 0.259], [10.424, 11.247, 6.414], [6.904, 6.469, 7.021], [1.789, 1.909, 4.049], [6.287, 4.858, 2.265], [8.437, 10.189, 4.516], [2.66, 10.35, 9.967], [6.488, 4.786, 5.057], [1.323, 7.245, 1.981], [6.648, 8.625, 1.381], [7.099, 1.981, 4.328], [8.631, 6.922, 2.938], [7.069, 9.108, 6.949], [1.955, 6.51, 7.115], [11.271, 5.998, 9.466], [10.512, 1.848, 9.251], [10.958, 2.643, 5.939], [4.122, 8.683, 6.469], [2.291, 7.959, 9.301], [8.945, 4.092, 3.733], [2.018, 1.345, 10.004], [3.911, 4.094, 6.993], [10.332, 8.891, 3.064], [6.267, 8.397, 4.083], [7.819, 1.181, 10.632], [5.616, 6.245, 9.27], [11.033, 5.944, 3.894], [2.689, 7.163, 4.473], [2.091, 1.774, 6.681], [6.043, 10.842, 3.004], [5.617, 2.106, 1.972], [8.559, 7.329, 9.453], [5.374, 0.27, 10.837], [1.393, 4.367, 5.07], [6.127, 4.174, 10.762], [3.207, 5.641, 0.391], [5.173, 8.779, 9.295], [4.515, 2.136, 4.714], [10.421, 1.069, 3.811], [4.71, 11.239, 7.98], [3.594, 10.068, 1.183], [7.937, 6.09, 0.368], [10.793, 5.924, 6.637], [8.799, 10.41, 1.659], [10.265, 9.778, 8.849], [2.198, 1.015, 1.319], [3.994, 2.393, 11.093], [10.842, 2.055, 0.828], [9.206, 4.182, 9.937], [1.64, 4.264, 2.161], [4.374, 7.224, 2.294], [1.887, 9.983, 7.158], [7.661, 9.971, 9.246], [8.113, 3.009, 1.05], [9.632, 8.598, 6.402]]}}, "structure_relaxed_by_dft": {"cubic_cell_side_angstrom": 11.33, "positions_angstrom": {"Hf": [[7.975, 9.13, 3.039], [6.66, 7.76, 8.492], [9.501, 5.991, 10.742], [6.639, 0.366, 9.027], [8.708, 9.913, 7.346], [2.704, 5.803, 2.432], [2.807, 3.617, 5.312], [2.511, 9.17, 5.417], [3.614, 9.343, 8.44], [7.843, 5.142, 2.236], [9.365, 2.251, 10.71], [5.053, 9.113, 2.605], [0.91, 6.23, 5.255], [5.703, 3.39, 3.786], [10.562, 9.745, 5.002], [5.549, 2.781, 0.386], [10.488, 7.04, 2.37], [3.492, 0.132, 11.167], [0.574, 1.226, 5.376]], "La": [[5.463, 6.734, 0.277], [3.463, 0.894, 2.986], [11.042, 3.542, 3.033], [11.291, 4.018, 7.953], [0.572, 11.25, 9.05], [8.621, 6.165, 5.697], [3.953, 2.154, 8.151], [5.98, 10.445, 5.562], [7.921, 1.2, 2.585], [1.484, 7.834, 11.118], [1.585, 2.863, 11.191], [7.015, 4.406, 8.675], [0.04, 7.809, 7.995], [8.632, 2.078, 6.114], [11.244, 11.123, 1.918], [5.063, 6.597, 5.133], [3.417, 5.529, 8.655], [8.94, 9.556, 10.869]], "O": [[2.037, 3.867, 9.165], [1.129, 10.638, 4.501], [8.642, 4.188, 6.982], [9.917, 5.273, 1.406], [7.569, 0.193, 7.093], [3.882, 10.05, 4.174], [6.475, 2.199, 8.251], [4.047, 4.705, 3.871], [11.179, 10.279, 11.103], [0.646, 8.286, 5.564], [10.236, 7.687, 0.432], [10.503, 11.247, 6.507], [6.633, 6.268, 7.009], [1.662, 2.166, 3.949], [5.91, 4.43, 1.741], [8.522, 10.178, 4.773], [2.58, 9.905, 10.152], [6.834, 5.134, 4.168], [1.184, 7.158, 2.201], [6.64, 8.591, 1.408], [6.968, 2.024, 4.669], [8.441, 7.046, 2.935], [7.097, 8.796, 6.787], [1.834, 5.074, 6.613], [11.311, 6.195, 9.751], [11.008, 2.054, 9.451], [10.877, 2.903, 5.783], [4.183, 8.614, 6.562], [2.35, 7.637, 8.775], [8.632, 3.497, 2.997], [2.524, 1.156, 9.677], [4.241, 4.16, 6.785], [10.272, 8.941, 3.159], [6.301, 8.355, 4.188], [8.515, 0.608, 9.935], [5.652, 6.156, 9.361], [10.587, 5.89, 4.065], [2.717, 7.208, 4.719], [2.022, 2.058, 6.6], [6.43, 10.637, 3.16], [5.633, 1.957, 2.369], [8.422, 7.12, 9.353], [5.412, 0.817, 10.617], [1.598, 4.803, 4.042], [4.93, 3.715, 10.068], [3.087, 6.289, 0.329], [5.087, 8.562, 9.537], [4.272, 2.261, 4.757], [10.353, 1.026, 3.872], [4.84, 11.066, 8.04], [4.047, 10.275, 1.365], [7.628, 5.804, 0.289], [10.773, 6.025, 6.735], [8.793, 10.515, 1.692], [10.137, 9.594, 8.749], [1.878, 0.509, 1.103], [3.684, 2.076, 0.761], [10.531, 2.029, 0.984], [9.272, 4.121, 9.892], [1.618, 4.328, 1.576], [4.326, 7.22, 2.485], [1.977, 10.012, 7.253], [7.437, 9.717, 9.061], [7.581, 2.49, 0.366], [9.666, 8.45, 6.318]]}}, "run_times": ["melt and quench on the learned potential PET-MAD-S 1.6 (with VASP's single points, to correct its pressure), 6 runs (97 to 102 atoms): 5,860 to 18,963 s each on 4 vCPUs (AMD EPYC).", "r²SCAN+rVV10 relaxation in VASP, 6 runs (97 to 102 atoms): 567 to 8,546 s each on 16 vCPUs (AMD EPYC, Intel Xeon).", "r²SCAN response to a field in VASP, 4 runs (97 to 102 atoms): 1,999 to 4,645 s each on 16 vCPUs (AMD EPYC, Intel Xeon).", "r²SCAN+rVV10 force constants in VASP, 4 runs (97 to 102 atoms): 1,140 to 1,541 s each on 16 vCPUs (AMD EPYC, Intel Xeon).", "r²SCAN+rVV10 elastic constants in VASP, 6 runs (97 to 102 atoms): 1,437 to 6,897 s each on 16 vCPUs (AMD EPYC).", "HSE06 levels in VASP, 4 runs (97 to 102 atoms): 555 to 710 s each on 16 vCPUs (AMD EPYC).", "r²SCAN optical spectrum in VASP, 4 runs (97 to 102 atoms): 879 to 1,340 s each on 16 vCPUs (AMD EPYC, Intel Xeon)."]}